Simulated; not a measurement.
{"formula": "Gd4Sb3", "space_group": "I-43d", "property": "magnetic moments under pressure", "method": {"name": "r²SCAN+rVV10, from cells of slightly less and more volume with the shape and atoms relaxed, at 0 K", "program": "dft", "known_error": "In our tests of r²SCAN on three strongly magnetic metals, the net moment's fall with pressure was within 12% of the measured one in two of them, but three times too small in YFe₂, and in 29 crystals whose d ln m/d ln V was 1 or more, another meta-GGA found no magnetic order in half, and typically differed by a factor of two in the rest."}, "notes": ["The values leave out spin–orbit coupling."], "caution": "The crystal's structure or ground state is in some doubt; see the notes after the results.", "structure": {"cell": {"a": 9.265}, "sites": [["Gd", "16c", 0.0735, 0.0735, 0.0735], ["Sb", "12a", 0.375, 0, 0.25]], "relaxed_in": "r²SCAN+rVV10", "starting_structure": "a calculated one from the Materials Project"}, "values": {"log_moment_slope_with_log_volume": 0.03, "hydrostatic_bulk_modulus_GPa": 69.1}, "ground_state": {"method": "r²SCAN+rVV10", "program": "dft", "energy_above_hull_meV_per_atom": 0, "magnetic_order": "ferromagnetic"}, "notes_on_the_results": {"notes": ["With 2% less and more volume (steps of 0.02 in ln V), and the shape and atoms relaxed, in the same magnetic order, the pressure changes by +1.44 and −1.32 GPa, which is a bulk modulus of 69.1 GPa.", "The integral of the spin density's size, which is 4.55 μB per atom, changes by −0.05% when squeezed and by +0.06% when stretched, so d ln m/d ln V is 0.03. The net moment doesn't change.", "The remaining notes are on the crystal's structure and ground state.", "The ground state's bands, in r²SCAN+rVV10, touch or overlap only slightly, and that functional can close a real gap.", "r²SCAN+rVV10 can choose the wrong magnetic order in a metal."]}, "run_times": {"this_property": ["r²SCAN+rVV10 relaxation in a fixed cell, 3 runs (14 atoms, 6×6×6 k-mesh, spin-polarised, 2 steps): 35 to 36 s each on 16 vCPUs (AMD EPYC), summing to 1.8 min."]}}